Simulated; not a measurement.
{"material": "WSi₂ on β-Ga₂O₃(100)", "family": "contacts to zinc oxide and gallium oxide", "design": {"semiconductor": "beta-Ga2O3", "face": "(100)", "contact": "WSi2"}, "name": "WSi₂ on β-Ga₂O₃(100)", "semiconductor": "beta-Ga2O3", "semiconductor_face": "(100)", "contact": "WSi2", "contact_structure": "MoSi₂ type", "contact_space_group": "I4/mmm", "spin": "none, so any magnetic order is left out", "terminating_element": null, "segregated_element": null, "method": "Periodic cells of alternating semiconductor and contact, each with two interfaces and its own orientation of the contact, which takes the strain. The learned potential PET-MAD chose each cell's endings and arrangement. The DFT code then relaxed all but the semiconductor's middle in r²SCAN (PAW, 480 eV). A barrier joins r²SCAN's Fermi level to the bulk's HSE06 band edges through the electrostatic potential in that middle. It and the interface energy are means of the cell's two interfaces. The interface energy is against the bulk semiconductor and the strained contact, whose strain energy is the learned potential's, at the chemical potentials given, which are in the middle of any range that is left free, and against the pure element for any added atoms. That with no reservoir has each cell at the potentials that favour it least, of those that the two crystals allow. A relaxation has settled once its forces are under 0.12 eV/Å and the next step promises under 0.03 eV, or once they are under 0.35 eV/Å and two steps have gained under 0.03 eV.", "check_against_measurements": {"summary": "This method failed its comparison with measurements on such contacts. Against published electron barriers of 28 contacts on ZnO and β-Ga₂O₃, it was 0.57 eV off (root mean square), and 0.28 eV too low on average. The difference between two contacts was 0.75 eV off, which is worse than the 0.25 eV of predicting none, as it makes barriers vary with the metal far more than measured ones do. Compounds and interface energies are unchecked. That comparison came before the search was made to favour stoichiometric faces, and a rerun of most of its cases was still worse than predicting none. The calculated gaps of ZnO and β-Ga₂O₃ are only 2.50 and 4.19 eV, against a measured 3.35 (as quoted in Allen's thesis, University of Canterbury, 2008) and 4.88 (as quoted by Mock et al., Physical Review B 96, 245205, 2017), so hole barriers are probably too low. So these values are this method's, and aren't known to be a real contact's.", "properties": {}}, "notes": ["every interface is clean and at 0 K; the search lets the outer 3 to 4 Å of each crystal mix, which for a reactive metal can take up most or all of the contact, as that may be only 11 Å thick", "the search is short and can miss the lowest arrangement, and the barriers have no image lowering or band bending", "the k-mesh is shifted to leave out the zone's centre, so states at a band's very edge aren't sampled; a negative barrier means that the Fermi level lies in the band, and its size is rough", "in choosing the cells, any more or less O than a stoichiometric face has was priced at whichever end of the semiconductor's range of chemical potentials favours it least"], "caution": "Some of these results are doubtful; see the notes after them.", "electron_barrier_eV": 0.49, "hole_barrier_eV": 3.7, "hse06_band_gap_eV": 4.19, "interface_energy_J_per_m2": 1.49, "interface_energy_with_no_reservoir_J_per_m2": 2.27, "values_are": "means over the cells", "cells_without_a_result": 0, "barrier_standard_error_eV": 0.46, "barrier_standard_error_is": "from the difference between a cell's two interfaces", "chemical_potentials_against_the_elements_eV": {"Ga": -2.61, "O": -1.74, "W": -0.47, "Si": -0.23}, "cells": [{"contact_face": "(101)", "contact_strains_percent": [2.9, 1.2], "area_angstrom2": 70.6, "formula": "Ga70O111Si49W20", "electron_barrier_eV": 0.44, "hole_barrier_eV": 3.74, "interface_energy_J_per_m2": 0.92, "rough_electron_barriers_at_the_semiconductors_upper_and_lower_faces_from_the_field_in_its_middle_eV": [0.86, 0.03], "k_mesh": [4, 4, 1], "largest_force_eV_per_angstrom": 0.151, "relaxation_settled": true, "thickest_mixed_layer_angstrom": 0.0, "contact_atoms": 69, "contact_atoms_over_3.6_angstrom_from_the_semiconductors": 44, "structure_from_the_learned_potential": {"lattice_angstrom": [[3.038, 5.808, 0.0], [-9.115, 5.808, 0.0], [0.631, 3.168, 41.342]], "species": ["Si", "Si", "Si", "Si", "Si", "W", "W", "W", "W", "W", "Si", "Si", "Si", "Si", "Si", "Si", "Si", "Si", "Si", "Ga", "O", "Ga", "Ga", "O", "O", "O", "O", "O", "O", "O", "Ga", "O", "O", "O", "Ga", "O", "O", "O", "Ga", "O", "Ga", "O", "Ga", "Ga", "Ga", "Ga", "Ga", "O", "O", "O", "O", "O", "O", "O", "O", "Ga", "Ga", "Ga", "Ga", "Ga", "Ga", "Ga", "Ga", "O", "O", "O", "O", "O", "O", "O", "O", "O", "O", "O", "O", "O", "O", "O", "O", "Ga", "Ga", "Ga", "Ga", "Ga", "Ga", "Ga", "Ga", "O", "O", "O", "O", "O", "O", "O", "O", "Ga", "Ga", "Ga", "Ga", "Ga", "Ga", "Ga", "Ga", "O", "O", "O", "O", "O", "O", "O", "O", "O", "O", "O", "O", "O", "O", "O", "O", "Ga", "Ga", "Ga", "Ga", "Ga", "Ga", "Ga", "Ga", "O", "O", "O", "O", "O", "O", "O", "O", "Ga", "Ga", "Ga", "Ga", "Ga", "Ga", "Ga", "Ga", "O", "O", "O", "O", "O", "O", "O", "O", "O", "O", "O", "O", "O", "O", "O", "O", "Ga", "Ga", "Ga", "Ga", "Ga", "Ga", "Ga", "Ga", "O", "O", "O", "O", "O", "O", "O", "O", "Ga", "Ga", "Ga", "Ga", "Ga", "Ga", "O", "O", "Ga", "Ga", "O", "O", "O", "O", "O", "O", "O", "Ga", "O", "O", "O", "Ga", "O", "O", "O", "Si", "Si", "Si", "Si", "Si", "Si", "Si", "Si", "Si", "Si", "W", "W", "W", "W", "W", "Si", "Si", "Si", "Si", "Si", "Si", "Si", "Si", "Si", "Si", "W", "W", "W", "W", "W", "Si", "Si", "Si", "Si", "Si", "Si", "Si", "Si", "Si", "Si", "W", "W", "W", "W", "W", "Si", "Si", "Si", "Si", "Si"], "cartesian_positions_angstrom": [[-5.813, 11.42, -17.231], [0.414, 4.409, -17.208], [-5.72, 6.83, -17.209], [-2.737, 3.23, -17.145], [-2.745, 7.949, -17.131], [-7.902, 7.847, -16.346], [-4.913, 9.18, -16.267], [-1.849, 5.467, -16.17], [1.167, 6.764, -16.168], [-4.851, 4.403, -16.072], [-7.061, 5.605, -15.549], [-0.823, 3.149, -15.451], [-4.071, 6.771, -15.378], [-1.079, 7.759, -15.248], [2.629, 5.054, -14.75], [0.145, 5.235, -14.439], [1.482, 3.05, -14.07], [-3.038, 4.58, -13.954], [-5.847, 4.304, -13.789], [-1.501, 1.617, -13.248], [-0.062, 0.024, -13.264], [-4.663, 7.273, -13.108], [-1.579, 7.098, -13.018], [-2.734, 3.23, -12.977], [-6.389, 8.279, -12.961], [0.045, 5.97, -12.939], [0.267, 2.593, -12.866], [-3.196, 8.814, -12.855], [-6.085, 5.658, -12.856], [-3.035, 5.831, -12.819], [-7.659, 6.684, -12.607], [-1.496, 1.64, -11.199], [-4.621, 7.441, -11.148], [-1.506, 7.482, -11.143], [-2.992, 3.131, -10.902], [-4.559, 4.249, -10.943], [1.54, 4.192, -10.932], [-7.611, 7.268, -10.847], [0.012, 3.029, -10.835], [-4.62, 10.055, -10.868], [-3.058, 8.903, -10.834], [-1.446, 4.26, -10.872], [-6.102, 8.809, -10.79], [1.511, 5.869, -10.128], [-4.548, 5.872, -10.074], [-1.493, 5.9, -10.042], [-7.613, 5.731, -9.759], [-3.032, 5.946, -9.057], [0.032, 5.947, -9.049], [-3.037, 2.889, -8.979], [-6.002, 5.86, -8.959], [-0.105, 0.061, -8.962], [-3.046, 8.688, -8.939], [0.007, 2.852, -8.922], [-6.078, 8.652, -8.889], [-1.528, 2.921, -7.897], [-4.542, 2.929, -7.897], [-4.552, 8.712, -7.848], [1.506, 2.925, -7.841], [-3.026, 5.755, -7.062], [0.0, 5.764, -7.064], [3.002, 5.753, -7.019], [-6.05, 5.738, -7.015], [-1.515, 4.556, -7.08], [-4.561, 10.368, -7.082], [-4.53, 4.53, -7.017], [1.496, 4.532, -6.983], [-1.517, 7.16, -6.917], [-7.597, 7.138, -6.893], [-1.535, 1.358, -6.888], [-4.54, 7.143, -6.88], [-3.029, 5.957, -5.077], [-0.009, 5.958, -5.076], [-6.076, 5.954, -5.068], [0.002, 0.147, -5.067], [-3.038, 8.578, -4.931], [-3.038, 2.77, -4.931], [-6.076, 8.578, -4.931], [0.0, 2.77, -4.931], [-1.519, 7.369, -4.864], [-1.519, 1.561, -4.864], [-4.557, 7.369, -4.864], [-7.596, 7.369, -4.864], [-3.038, 4.38, -4.054], [0.0, 4.38, -4.054], [-6.076, 4.38, -4.054], [-6.076, 10.188, -4.054], [-1.519, 4.423, -3.02], [1.519, 4.423, -3.02], [-4.557, 4.423, -3.02], [-4.557, 10.231, -3.02], [-1.519, 7.234, -2.931], [-1.519, 1.426, -2.931], [-4.557, 7.234, -2.931], [-7.596, 7.234, -2.931], [0.0, 7.276, -1.897], [0.0, 1.469, -1.897], [-3.038, 7.276, -1.897], [-6.076, 7.276, -1.897], [-1.519, 4.288, -1.087], [1.519, 4.288, -1.087], [-4.557, 4.288, -1.087], [-4.557, 10.096, -1.087], [0.0, 3.079, -1.02], [-6.076, 8.886, -1.02], [-3.038, 3.079, -1.02], [-3.038, 8.886, -1.02], [0.0, 5.69, -0.913], [-6.076, 11.498, -0.913], [-3.038, 5.69, -0.913], [-6.076, 5.69, -0.913], [-1.519, 4.504, 0.913], [1.519, 4.504, 0.913], [-4.557, 4.504, 0.913], [-4.557, 10.312, 0.913], [-1.519, 7.116, 1.02], [-1.519, 1.308, 1.02], [-4.557, 7.116, 1.02], [-7.596, 7.116, 1.02], [0.0, 5.907, 1.087], [0.0, 0.099, 1.087], [-3.038, 5.907, 1.087], [-6.076, 5.907, 1.087], [-1.519, 2.918, 1.897], [1.519, 2.918, 1.897], [-4.557, 2.918, 1.897], [-4.557, 8.726, 1.897], [0.0, 2.961, 2.931], [-6.076, 8.769, 2.931], [-3.038, 2.961, 2.931], [-3.038, 8.769, 2.931], [0.0, 5.772, 3.02], [-6.076, 11.58, 3.02], [-3.038, 5.772, 3.02], [-6.076, 5.772, 3.02], [1.519, 5.814, 4.054], [-7.596, 5.814, 4.054], [-1.519, 5.814, 4.054], [-4.557, 5.814, 4.054], [0.0, 2.826, 4.864], [-6.076, 8.634, 4.864], [-3.038, 2.826, 4.864], [-3.038, 8.634, 4.864], [-7.596, 7.424, 4.931], [-4.557, 7.424, 4.931], [-1.519, 1.616, 4.931], [-1.519, 7.424, 4.931], [1.526, 4.229, 5.055], [-4.562, 10.043, 5.065], [-1.516, 4.229, 5.043], [-4.564, 4.232, 5.055], [-3.033, 3.047, 6.868], [-3.04, 8.858, 6.879], [-0.003, 3.034, 6.879], [-6.077, 8.847, 6.897], [0.014, 5.638, 6.946], [-3.044, 5.645, 6.953], [-6.086, 5.654, 7.007], [-6.08, 11.454, 7.014], [-1.516, 4.448, 7.015], [-4.566, 4.452, 7.043], [1.523, 4.428, 7.047], [-4.561, 10.252, 7.067], [0.032, 7.253, 7.787], [-3.056, 7.26, 7.805], [-0.008, 1.456, 7.867], [-6.094, 7.265, 7.875], [-1.507, 7.237, 8.8], [-4.546, 7.255, 8.885], [-1.536, 1.498, 8.904], [-7.616, 7.344, 8.914], [-1.509, 4.32, 8.964], [-4.538, 4.321, 9.006], [1.496, 4.359, 9.017], [-4.546, 10.123, 9.032], [-3.012, 4.257, 9.992], [-0.023, 4.405, 10.016], [-6.083, 10.194, 10.044], [-6.052, 4.36, 10.068], [-1.476, 7.317, 10.668], [-4.637, 7.416, 10.795], [-2.995, 8.48, 10.886], [0.009, 0.232, 10.894], [-1.591, 1.336, 10.842], [-7.542, 7.199, 10.851], [-6.047, 5.996, 10.921], [-6.139, 8.588, 10.961], [-3.022, 2.701, 10.981], [-0.075, 5.964, 10.995], [-2.896, 5.852, 11.04], [-0.085, 2.878, 11.137], [-4.395, 7.162, 12.786], [-3.216, 5.675, 12.871], [-1.414, 1.314, 12.956], [-4.589, 4.439, 13.005], [-7.753, 7.494, 13.034], [-0.174, 2.836, 13.002], [-4.639, 9.576, 13.512], [1.904, 4.494, 13.783], [-1.008, 7.79, 13.846], [-4.779, 8.045, 14.098], [1.773, 6.11, 14.204], [-1.381, 4.795, 14.244], [-4.399, 3.549, 14.32], [-7.347, 6.796, 14.477], [-6.786, 4.595, 14.632], [-6.907, 9.905, 15.428], [-0.748, 7.439, 15.473], [-0.775, 2.959, 15.577], [-3.751, 6.425, 15.59], [0.043, 0.666, 16.34], [-5.944, 7.713, 16.321], [-2.937, 4.074, 16.369], [-2.908, 8.745, 16.362], [0.051, 5.286, 16.378], [-5.023, 9.975, 17.17], [-5.177, 5.27, 17.249], [0.975, 2.95, 17.346], [-2.072, 1.762, 17.363], [-2.086, 6.413, 17.376], [-1.218, 4.116, 18.315], [-7.274, 6.472, 18.222], [1.845, 5.285, 18.288], [-4.257, 2.972, 18.296], [-4.255, 7.631, 18.294], [-3.374, 9.929, 19.257], [-0.346, 6.427, 19.29], [-3.397, 5.269, 19.291], [-6.404, 8.766, 19.256], [-0.339, 1.791, 19.291], [-2.511, 7.578, 20.27], [0.542, 4.098, 20.247], [-2.522, 2.926, 20.263], [-5.547, 6.423, 20.241], [-5.522, 11.071, 20.225], [-1.668, 5.286, 21.24], [-7.707, 7.616, 21.208], [1.404, 6.444, 21.226], [-4.699, 4.126, 21.234], [-4.678, 8.785, 21.214], [-6.838, 5.264, 22.19], [-0.782, 7.59, 22.217], [-3.826, 6.437, 22.248], [-6.834, 9.914, 22.14], [-0.79, 2.963, 22.198], [-2.936, 8.732, 23.223], [0.094, 5.256, 23.154], [-2.962, 4.07, 23.226], [-5.984, 7.606, 23.208], [0.113, 0.627, 23.195]]}, "structure_relaxed_in_r2scan": {"lattice_angstrom": [[3.038, 5.808, 0.0], [-9.115, 5.808, 0.0], [0.904, 3.241, 41.181]], "species": ["Si", "Si", "Si", "Si", "Si", "W", "W", "W", "W", "W", "Si", "Si", "Si", "Si", "Si", "Si", "Si", "Si", "Si", "Ga", "O", "Ga", "Ga", "O", "O", "O", "O", "O", "O", "O", "Ga", "O", "O", "O", "Ga", "O", "O", "O", "Ga", "O", "Ga", "O", "Ga", "Ga", "Ga", "Ga", "Ga", "O", "O", "O", "O", "O", "O", "O", "O", "Ga", "Ga", "Ga", "Ga", "Ga", "Ga", "Ga", "Ga", "O", "O", "O", "O", "O", "O", "O", "O", "O", "O", "O", "O", "O", "O", "O", "O", "Ga", "Ga", "Ga", "Ga", "Ga", "Ga", "Ga", "Ga", "O", "O", "O", "O", "O", "O", "O", "O", "Ga", "Ga", "Ga", "Ga", "Ga", "Ga", "Ga", "Ga", "O", "O", "O", "O", "O", "O", "O", "O", "O", "O", "O", "O", "O", "O", "O", "O", "Ga", "Ga", "Ga", "Ga", "Ga", "Ga", "Ga", "Ga", "O", "O", "O", "O", "O", "O", "O", "O", "Ga", "Ga", "Ga", "Ga", "Ga", "Ga", "Ga", "Ga", "O", "O", "O", "O", "O", "O", "O", "O", "O", "O", "O", "O", "O", "O", "O", "O", "Ga", "Ga", "Ga", "Ga", "Ga", "Ga", "Ga", "Ga", "O", "O", "O", "O", "O", "O", "O", "O", "Ga", "Ga", "Ga", "Ga", "Ga", "Ga", "O", "O", "Ga", "Ga", "O", "O", "O", "O", "O", "O", "O", "Ga", "O", "O", "O", "Ga", "O", "O", "O", "Si", "Si", "Si", "Si", "Si", "Si", "Si", "Si", "Si", "Si", "W", "W", "W", "W", "W", "Si", "Si", "Si", "Si", "Si", "Si", "Si", "Si", "Si", "Si", "W", "W", "W", "W", "W", "Si", "Si", "Si", "Si", "Si", "Si", "Si", "Si", "Si", "Si", "W", "W", "W", "W", "W", "Si", "Si", "Si", "Si", "Si"], "cartesian_positions_angstrom": [[-5.821, 11.392, -17.139], [0.399, 4.414, -17.131], [-5.737, 6.786, -17.133], [-2.727, 3.234, -17.048], [-2.738, 7.926, -17.07], [-7.902, 7.803, -16.261], [-4.88, 9.099, -16.282], [-1.905, 5.478, -16.126], [1.185, 6.764, -16.028], [-4.865, 4.392, -16.009], [-7.138, 5.505, -15.477], [-0.766, 3.216, -15.354], [-4.102, 6.776, -15.331], [-1.09, 7.758, -15.184], [2.666, 5.071, -14.62], [0.116, 5.224, -14.356], [1.495, 3.134, -13.998], [-3.018, 4.618, -13.908], [-5.866, 4.333, -13.747], [-1.52, 1.59, -13.231], [-0.086, 0.026, -13.096], [-4.665, 7.225, -13.06], [-1.603, 7.115, -12.98], [-2.742, 3.257, -12.929], [-6.352, 8.314, -12.848], [-0.002, 5.955, -12.853], [0.282, 2.613, -12.793], [-3.16, 8.83, -12.8], [-6.061, 5.671, -12.753], [-3.033, 5.832, -12.733], [-7.64, 6.724, -12.633], [-1.526, 1.656, -11.143], [-4.592, 7.442, -11.081], [-1.507, 7.492, -11.083], [-2.988, 3.134, -10.892], [-4.554, 4.241, -10.852], [1.533, 4.193, -10.857], [-7.619, 7.26, -10.827], [0.013, 3.024, -10.837], [-4.617, 10.03, -10.809], [-3.053, 8.896, -10.816], [-1.446, 4.255, -10.796], [-6.107, 8.802, -10.825], [1.507, 5.878, -10.109], [-4.548, 5.878, -10.042], [-1.496, 5.909, -10.027], [-7.617, 5.735, -9.773], [-3.029, 5.943, -9.012], [0.028, 5.945, -9.011], [-3.035, 2.892, -8.938], [-6.016, 5.855, -8.93], [-0.1, 0.061, -8.934], [-3.044, 8.688, -8.902], [0.006, 2.852, -8.899], [-6.079, 8.651, -8.884], [-1.524, 2.926, -7.888], [-4.542, 2.934, -7.885], [-4.561, 8.716, -7.852], [1.513, 2.925, -7.852], [-3.026, 5.755, -7.056], [0.003, 5.761, -7.06], [3.004, 5.748, -7.015], [-6.057, 5.736, -7.01], [-1.514, 4.551, -7.031], [-4.565, 10.355, -7.028], [-4.533, 4.529, -6.979], [1.497, 4.526, -6.957], [-1.516, 7.162, -6.885], [-7.597, 7.143, -6.867], [-1.531, 1.357, -6.862], [-4.547, 7.147, -6.857], [-3.031, 5.963, -5.05], [-0.006, 5.964, -5.049], [-6.077, 5.96, -5.043], [0.0, 0.154, -5.042], [-3.038, 8.578, -4.931], [-3.038, 2.77, -4.931], [-6.076, 8.578, -4.931], [0.0, 2.77, -4.931], [-1.519, 7.369, -4.864], [-1.519, 1.561, -4.864], [-4.557, 7.369, -4.864], [-7.596, 7.369, -4.864], [-3.038, 4.38, -4.054], [0.0, 4.38, -4.054], [-6.076, 4.38, -4.054], [-6.076, 10.188, -4.054], [-1.519, 4.423, -3.02], [1.519, 4.423, -3.02], [-4.557, 4.423, -3.02], [-4.557, 10.231, -3.02], [-1.519, 7.234, -2.931], [-1.519, 1.426, -2.931], [-4.557, 7.234, -2.931], [-7.596, 7.234, -2.931], [0.0, 7.276, -1.897], [0.0, 1.469, -1.897], [-3.038, 7.276, -1.897], [-6.076, 7.276, -1.897], [-1.519, 4.288, -1.087], [1.519, 4.288, -1.087], [-4.557, 4.288, -1.087], [-4.557, 10.096, -1.087], [0.0, 3.079, -1.02], [-6.076, 8.886, -1.02], [-3.038, 3.079, -1.02], [-3.038, 8.886, -1.02], [0.0, 5.69, -0.913], [-6.076, 11.498, -0.913], [-3.038, 5.69, -0.913], [-6.076, 5.69, -0.913], [-1.519, 4.504, 0.913], [1.519, 4.504, 0.913], [-4.557, 4.504, 0.913], [-4.557, 10.312, 0.913], [-1.519, 7.116, 1.02], [-1.519, 1.308, 1.02], [-4.557, 7.116, 1.02], [-7.596, 7.116, 1.02], [0.0, 5.907, 1.087], [0.0, 0.099, 1.087], [-3.038, 5.907, 1.087], [-6.076, 5.907, 1.087], [-1.519, 2.918, 1.897], [1.519, 2.918, 1.897], [-4.557, 2.918, 1.897], [-4.557, 8.726, 1.897], [0.0, 2.961, 2.931], [-6.076, 8.769, 2.931], [-3.038, 2.961, 2.931], [-3.038, 8.769, 2.931], [0.0, 5.772, 3.02], [-6.076, 11.58, 3.02], [-3.038, 5.772, 3.02], [-6.076, 5.772, 3.02], [1.519, 5.814, 4.054], [-7.596, 5.814, 4.054], [-1.519, 5.814, 4.054], [-4.557, 5.814, 4.054], [0.0, 2.826, 4.864], [-6.076, 8.634, 4.864], [-3.038, 2.826, 4.864], [-3.038, 8.634, 4.864], [-7.596, 7.424, 4.931], [-4.557, 7.424, 4.931], [-1.519, 1.616, 4.931], [-1.519, 7.424, 4.931], [1.52, 4.222, 5.029], [-4.564, 10.036, 5.036], [-1.518, 4.222, 5.022], [-4.564, 4.225, 5.03], [-3.032, 3.045, 6.853], [-3.034, 8.858, 6.854], [-0.011, 3.037, 6.866], [-6.081, 8.849, 6.868], [0.004, 5.646, 6.924], [-3.04, 5.643, 6.914], [-6.081, 5.655, 6.97], [-6.087, 11.462, 6.976], [-1.518, 4.443, 7.026], [-4.56, 4.45, 7.041], [1.514, 4.434, 7.036], [-4.564, 10.26, 7.044], [0.034, 7.251, 7.8], [-3.05, 7.252, 7.782], [-0.012, 1.451, 7.873], [-6.1, 7.262, 7.864], [-1.514, 7.239, 8.783], [-4.54, 7.245, 8.843], [-1.535, 1.506, 8.9], [-7.614, 7.33, 8.888], [-1.527, 4.346, 8.973], [-4.516, 4.333, 8.986], [1.482, 4.364, 8.974], [-4.55, 10.108, 8.968], [-3.017, 4.301, 10.043], [-0.02, 4.383, 10.014], [-6.086, 10.196, 9.993], [-6.061, 4.336, 10.012], [-1.47, 7.311, 10.658], [-4.651, 7.396, 10.751], [-2.988, 8.474, 10.844], [0.01, 0.218, 10.83], [-1.576, 1.34, 10.877], [-7.544, 7.193, 10.863], [-6.069, 5.968, 10.832], [-6.144, 8.585, 10.853], [-3.028, 2.71, 10.96], [-0.069, 5.97, 10.944], [-2.945, 5.895, 11.097], [-0.044, 2.847, 11.103], [-4.654, 7.204, 12.67], [-3.222, 5.956, 13.005], [-1.313, 1.284, 12.916], [-4.74, 4.564, 13.197], [-7.654, 7.456, 12.957], [-0.079, 2.805, 13.013], [-4.34, 9.585, 13.296], [2.138, 4.512, 13.716], [-0.722, 7.874, 13.722], [-4.825, 8.176, 13.959], [1.851, 6.1, 14.196], [-1.263, 4.72, 14.148], [-4.078, 3.57, 14.344], [-7.204, 6.676, 14.378], [-6.265, 4.596, 14.193], [-6.635, 9.969, 15.365], [-0.596, 7.411, 15.355], [-0.52, 3.009, 15.554], [-3.466, 6.568, 15.401], [0.258, 0.742, 16.285], [-5.71, 7.778, 16.194], [-2.671, 4.136, 16.291], [-2.624, 8.822, 16.286], [0.293, 5.35, 16.268], [-4.761, 10.022, 17.041], [-4.921, 5.326, 17.107], [1.241, 2.997, 17.24], [-1.856, 1.81, 17.244], [-1.861, 6.459, 17.285], [-0.95, 4.165, 18.239], [-7.023, 6.492, 18.121], [2.102, 5.332, 18.188], [-4.0, 3.012, 18.195], [-3.998, 7.67, 18.173], [-3.12, 9.972, 19.164], [-0.088, 6.471, 19.196], [-3.137, 5.312, 19.193], [-6.152, 8.808, 19.151], [-0.075, 1.846, 19.201], [-2.256, 7.624, 20.17], [0.798, 4.148, 20.166], [-2.266, 2.973, 20.177], [-5.287, 6.465, 20.136], [-5.273, 11.116, 20.122], [-1.398, 5.333, 21.152], [-7.445, 7.661, 21.102], [1.664, 6.496, 21.124], [-4.433, 4.176, 21.14], [-4.415, 8.824, 21.108], [-6.59, 5.306, 22.082], [-0.517, 7.645, 22.137], [-3.555, 6.486, 22.154], [-6.556, 9.966, 22.057], [-0.524, 3.023, 22.12], [-2.686, 8.792, 23.115], [0.376, 5.313, 23.09], [-2.685, 4.137, 23.144], [-5.727, 7.63, 23.078], [0.354, 0.677, 23.112]]}}, {"contact_face": "(101)", "contact_strains_percent": [2.9, 1.2], "area_angstrom2": 70.6, "formula": "Ga67O101Si50W24", "electron_barrier_eV": 0.53, "hole_barrier_eV": 3.65, "interface_energy_J_per_m2": 2.05, "rough_electron_barriers_at_the_semiconductors_upper_and_lower_faces_from_the_field_in_its_middle_eV": [-0.29, 1.35], "k_mesh": [4, 4, 1], "largest_force_eV_per_angstrom": 0.045, "relaxation_settled": true, "thickest_mixed_layer_angstrom": 0.6, "contact_atoms": 74, "contact_atoms_over_3.6_angstrom_from_the_semiconductors": 50, "structure_from_the_learned_potential": {"lattice_angstrom": [[3.038, 5.808, 0.0], [-9.115, 5.808, 0.0], [-3.223, 3.609, 40.983]], "species": ["Si", "Si", "Si", "Si", "Si", "Si", "Si", "Si", "Si", "Si", "W", "W", "W", "W", "Si", "Si", "Si", "Ga", "Si", "O", "O", "Si", "Ga", "Ga", "O", "Ga", "O", "O", "O", "Ga", "O", "O", "O", "O", "O", "O", "Ga", "O", "O", "Ga", "O", "O", "Ga", "Ga", "Ga", "Ga", "Ga", "Ga", "O", "O", "O", "O", "O", "O", "O", "O", "Ga", "Ga", "Ga", "Ga", "Ga", "Ga", "Ga", "Ga", "O", "O", "O", "O", "O", "O", "O", "O", "O", "O", "O", "O", "O", "O", "O", "O", "Ga", "Ga", "Ga", "Ga", "Ga", "Ga", "Ga", "Ga", "O", "O", "O", "O", "O", "O", "O", "O", "Ga", "Ga", "Ga", "Ga", "Ga", "Ga", "Ga", "Ga", "O", "O", "O", "O", "O", "O", "O", "O", "O", "O", "O", "O", "O", "O", "O", "O", "Ga", "Ga", "Ga", "Ga", "Ga", "Ga", "Ga", "Ga", "O", "O", "O", "O", "O", "O", "O", "O", "Ga", "Ga", "Ga", "Ga", "Ga", "Ga", "Ga", "Ga", "O", "O", "O", "O", "O", "O", "O", "O", "O", "O", "O", "O", "O", "O", "O", "O", "Ga", "Ga", "Ga", "Ga", "Ga", "Ga", "Ga", "Ga", "O", "O", "O", "O", "O", "O", "O", "O", "Ga", "Ga", "Ga", "Ga", "Si", "Ga", "O", "Ga", "O", "O", "O", "O", "Si", "Si", "Si", "Si", "W", "W", "W", "W", "W", "Si", "Si", "Si", "Si", "Si", "Si", "Si", "Si", "Si", "Si", "W", "W", "W", "W", "W", "Si", "Si", "Si", "Si", "Si", "Si", "Si", "Si", "Si", "Si", "W", "W", "W", "W", "W", "Si", "Si", "Si", "Si", "Si", "Si", "Si", "Si", "Si", "Si", "W", "W", "W", "W", "W"], "cartesian_positions_angstrom": [[-2.87, 8.301, -17.997], [-5.933, 7.06, -17.98], [-9.019, 5.933, -17.919], [-2.819, 3.67, -17.891], [0.188, 4.899, -17.835], [-6.833, 9.25, -17.03], [-0.583, 2.632, -17.005], [-3.75, 5.94, -16.983], [-0.638, 7.138, -16.933], [-6.769, 4.755, -16.946], [-4.669, 8.27, -16.155], [-4.598, 3.674, -16.108], [-7.719, 6.95, -16.022], [-1.542, 4.908, -15.973], [-2.544, 7.341, -15.36], [-5.88, 10.639, -15.356], [-5.536, 6.041, -15.085], [-0.668, 1.89, -14.599], [-2.73, 3.019, -14.623], [1.926, 4.803, -14.381], [-2.227, 6.296, -14.126], [0.308, 4.634, -14.017], [-4.562, 8.351, -13.656], [-4.857, 4.086, -13.436], [-5.314, 5.893, -13.415], [-7.469, 7.556, -13.25], [0.172, 3.15, -13.178], [-3.295, 2.884, -12.991], [0.137, 5.779, -12.894], [-1.186, 6.972, -12.726], [-6.073, 8.651, -12.727], [-2.971, 8.604, -12.723], [-7.81, 7.31, -11.311], [-1.547, 1.721, -10.98], [-1.484, 7.333, -10.948], [-1.523, 4.279, -10.952], [-0.029, 2.992, -10.866], [-4.518, 4.218, -11.015], [-4.508, 10.084, -10.942], [-6.005, 8.884, -10.834], [-4.539, 7.474, -10.875], [1.511, 4.182, -10.844], [-3.089, 8.768, -10.763], [-2.959, 3.029, -10.737], [1.516, 5.885, -10.096], [-7.617, 5.886, -10.083], [-4.57, 5.853, -10.046], [-1.504, 5.766, -9.872], [-0.005, 0.098, -9.032], [-6.106, 5.881, -9.034], [0.048, 5.899, -8.96], [-3.069, 5.837, -8.963], [-0.004, 2.887, -8.911], [-6.085, 8.678, -8.916], [-3.0, 8.71, -8.866], [-3.048, 2.921, -8.846], [1.517, 2.941, -7.873], [-4.562, 8.732, -7.869], [-1.499, 2.913, -7.836], [-4.554, 2.941, -7.785], [-6.071, 11.56, -7.07], [-6.094, 5.766, -7.063], [0.021, 5.739, -7.024], [-3.049, 5.748, -7.021], [-4.561, 10.35, -7.013], [-1.51, 4.544, -6.999], [1.534, 4.535, -6.978], [-4.575, 4.557, -6.951], [-7.598, 7.158, -6.893], [-4.561, 7.156, -6.885], [-1.512, 1.338, -6.867], [-1.517, 7.143, -6.868], [-3.036, 5.962, -5.049], [0.001, 5.961, -5.05], [-6.083, 5.963, -5.058], [0.005, 0.152, -5.061], [-3.038, 8.578, -4.931], [-3.038, 2.77, -4.931], [-6.076, 8.578, -4.931], [0.0, 2.77, -4.931], [-1.519, 7.369, -4.864], [-1.519, 1.561, -4.864], [-4.557, 7.369, -4.864], [-7.596, 7.369, -4.864], [-3.038, 4.38, -4.054], [0.0, 4.38, -4.054], [-6.076, 4.38, -4.054], [-6.076, 10.188, -4.054], [-1.519, 4.423, -3.02], [1.519, 4.423, -3.02], [-4.557, 4.423, -3.02], [-4.557, 10.231, -3.02], [-1.519, 7.234, -2.931], [-1.519, 1.426, -2.931], [-4.557, 7.234, -2.931], [-7.596, 7.234, -2.931], [0.0, 7.276, -1.897], [0.0, 1.469, -1.897], [-3.038, 7.276, -1.897], [-6.076, 7.276, -1.897], [-1.519, 4.288, -1.087], [1.519, 4.288, -1.087], [-4.557, 4.288, -1.087], [-4.557, 10.096, -1.087], [0.0, 3.079, -1.02], [-6.076, 8.886, -1.02], [-3.038, 3.079, -1.02], [-3.038, 8.886, -1.02], [0.0, 5.69, -0.913], [-6.076, 11.498, -0.913], [-3.038, 5.69, -0.913], [-6.076, 5.69, -0.913], [-1.519, 4.504, 0.913], [1.519, 4.504, 0.913], [-4.557, 4.504, 0.913], [-4.557, 10.312, 0.913], [-1.519, 7.116, 1.02], [-1.519, 1.308, 1.02], [-4.557, 7.116, 1.02], [-7.596, 7.116, 1.02], [0.0, 5.907, 1.087], [0.0, 0.099, 1.087], [-3.038, 5.907, 1.087], [-6.076, 5.907, 1.087], [-1.519, 2.918, 1.897], [1.519, 2.918, 1.897], [-4.557, 2.918, 1.897], [-4.557, 8.726, 1.897], [0.0, 2.961, 2.931], [-6.076, 8.769, 2.931], [-3.038, 2.961, 2.931], [-3.038, 8.769, 2.931], [0.0, 5.772, 3.02], [-6.076, 11.58, 3.02], [-3.038, 5.772, 3.02], [-6.076, 5.772, 3.02], [1.519, 5.814, 4.054], [-7.596, 5.814, 4.054], [-1.519, 5.814, 4.054], [-4.557, 5.814, 4.054], [0.0, 2.826, 4.864], [-6.076, 8.634, 4.864], [-3.038, 2.826, 4.864], [-3.038, 8.634, 4.864], [-7.596, 7.424, 4.931], [-4.557, 7.424, 4.931], [-1.519, 1.616, 4.931], [-1.519, 7.424, 4.931], [1.506, 4.253, 5.092], [-4.567, 10.04, 5.069], [-1.517, 4.229, 5.087], [-4.539, 4.23, 5.068], [-3.023, 8.847, 6.866], [-6.114, 8.868, 6.896], [0.016, 3.065, 6.925], [-3.041, 3.014, 6.961], [-3.029, 5.612, 7.008], [-6.102, 5.644, 7.001], [-0.01, 5.696, 7.045], [-6.054, 11.488, 7.062], [-4.574, 4.441, 7.023], [-1.496, 4.439, 7.048], [-4.566, 10.24, 7.032], [1.523, 4.477, 7.066], [-3.165, 7.255, 7.779], [-6.044, 7.266, 7.866], [0.049, 1.496, 7.879], [-0.045, 7.27, 7.947], [-4.566, 7.283, 8.89], [-1.486, 1.488, 8.958], [-4.567, 4.177, 8.958], [-4.559, 10.046, 8.984], [-1.442, 4.38, 9.01], [-1.687, 7.222, 9.024], [-7.567, 7.347, 9.017], [1.503, 4.457, 9.06], [-3.039, 4.364, 9.902], [-6.082, 4.114, 10.001], [-6.042, 10.349, 10.042], [-0.004, 4.493, 10.185], [-2.03, 7.016, 10.666], [-1.246, 1.507, 10.805], [-6.004, 5.803, 10.826], [-6.946, 7.527, 10.799], [-2.743, 2.846, 10.932], [-3.079, 5.795, 11.075], [-0.617, 6.264, 11.128], [-2.674, 8.465, 11.171], [-5.621, 10.564, 12.354], [0.439, 3.626, 12.374], [-5.617, 5.907, 12.476], [-2.671, 2.634, 12.611], [-0.456, 1.39, 13.228], [-6.552, 8.327, 13.235], [-0.4, 6.059, 13.334], [-3.5, 9.533, 13.34], [-3.464, 4.942, 13.347], [-4.267, 7.254, 14.114], [-1.416, 8.373, 14.168], [1.703, 4.916, 14.162], [-1.278, 3.809, 14.204], [-7.412, 6.024, 14.194], [-2.159, 6.066, 15.159], [0.864, 2.546, 15.165], [-5.224, 9.503, 15.175], [0.862, 7.204, 15.183], [-5.202, 4.884, 15.183], [-0.005, 4.885, 16.195], [-0.018, 0.249, 16.166], [-3.053, 8.392, 16.204], [-3.049, 3.729, 16.188], [-6.086, 7.222, 16.17], [-0.892, 7.238, 17.145], [-0.887, 2.59, 17.141], [-6.959, 4.921, 17.146], [-3.918, 6.082, 17.137], [-6.96, 9.56, 17.142], [-4.78, 3.721, 18.123], [-1.747, 4.88, 18.116], [-7.815, 7.208, 18.115], [-4.782, 8.368, 18.121], [1.296, 6.044, 18.12], [0.42, 3.735, 19.101], [-5.652, 10.714, 19.097], [-2.62, 7.22, 19.112], [-2.623, 2.575, 19.1], [-5.649, 6.062, 19.12], [-0.455, 6.072, 20.076], [-0.452, 1.435, 20.079], [-3.486, 9.573, 20.098], [-3.495, 4.915, 20.084], [-6.52, 8.409, 20.091], [-1.321, 8.363, 21.068], [-1.336, 3.707, 21.069], [-7.376, 6.062, 21.071], [-4.327, 7.245, 21.09], [1.728, 4.891, 21.052], [0.852, 2.588, 22.009], [-5.226, 9.568, 22.005], [-2.182, 6.059, 22.021], [0.834, 7.226, 21.993], [-5.208, 4.913, 22.076]]}, "structure_relaxed_in_r2scan": {"lattice_angstrom": [[3.038, 5.808, 0.0], [-9.115, 5.808, 0.0], [-3.246, 3.672, 40.947]], "species": ["Si", "Si", "Si", "Si", "Si", "Si", "Si", "Si", "Si", "Si", "W", "W", "W", "W", "Si", "Si", "Si", "Ga", "Si", "O", "O", "Si", "Ga", "Ga", "O", "Ga", "O", "O", "O", "Ga", "O", "O", "O", "O", "O", "O", "Ga", "O", "O", "Ga", "O", "O", "Ga", "Ga", "Ga", "Ga", "Ga", "Ga", "O", "O", "O", "O", "O", "O", "O", "O", "Ga", "Ga", "Ga", "Ga", "Ga", "Ga", "Ga", "Ga", "O", "O", "O", "O", "O", "O", "O", "O", "O", "O", "O", "O", "O", "O", "O", "O", "Ga", "Ga", "Ga", "Ga", "Ga", "Ga", "Ga", "Ga", "O", "O", "O", "O", "O", "O", "O", "O", "Ga", "Ga", "Ga", "Ga", "Ga", "Ga", "Ga", "Ga", "O", "O", "O", "O", "O", "O", "O", "O", "O", "O", "O", "O", "O", "O", "O", "O", "Ga", "Ga", "Ga", "Ga", "Ga", "Ga", "Ga", "Ga", "O", "O", "O", "O", "O", "O", "O", "O", "Ga", "Ga", "Ga", "Ga", "Ga", "Ga", "Ga", "Ga", "O", "O", "O", "O", "O", "O", "O", "O", "O", "O", "O", "O", "O", "O", "O", "O", "Ga", "Ga", "Ga", "Ga", "Ga", "Ga", "Ga", "Ga", "O", "O", "O", "O", "O", "O", "O", "O", "Ga", "Ga", "Ga", "Ga", "Si", "Ga", "O", "Ga", "O", "O", "O", "O", "Si", "Si", "Si", "Si", "W", "W", "W", "W", "W", "Si", "Si", "Si", "Si", "Si", "Si", "Si", "Si", "Si", "Si", "W", "W", "W", "W", "W", "Si", "Si", "Si", "Si", "Si", "Si", "Si", "Si", "Si", "Si", "W", "W", "W", "W", "W", "Si", "Si", "Si", "Si", "Si", "Si", "Si", "Si", "Si", "Si", "W", "W", "W", "W", "W"], "cartesian_positions_angstrom": [[-2.863, 8.242, -17.966], [-5.934, 7.034, -17.95], [-9.074, 5.841, -17.841], [-2.81, 3.61, -17.866], [0.254, 4.871, -17.736], [-6.853, 9.228, -17.003], [-0.586, 2.584, -17.024], [-3.755, 5.915, -16.95], [-0.636, 7.081, -16.922], [-6.77, 4.726, -16.917], [-4.656, 8.256, -16.137], [-4.579, 3.637, -16.084], [-7.708, 6.942, -16.014], [-1.571, 4.892, -15.953], [-2.527, 7.306, -15.346], [-5.864, 10.63, -15.331], [-5.546, 6.045, -15.057], [-0.703, 1.772, -14.598], [-2.69, 3.012, -14.574], [1.912, 4.823, -14.373], [-2.229, 6.268, -14.102], [0.293, 4.621, -13.995], [-4.56, 8.368, -13.646], [-4.874, 4.054, -13.486], [-5.353, 5.853, -13.394], [-7.465, 7.596, -13.271], [0.178, 3.139, -13.137], [-3.291, 2.889, -12.94], [0.119, 5.744, -12.834], [-1.175, 6.968, -12.728], [-6.06, 8.65, -12.694], [-2.984, 8.625, -12.689], [-7.781, 7.331, -11.269], [-1.539, 1.72, -10.948], [-1.486, 7.334, -10.94], [-1.528, 4.274, -10.92], [-0.025, 3.001, -10.9], [-4.525, 4.211, -10.926], [-4.522, 10.081, -10.88], [-6.011, 8.863, -10.815], [-4.538, 7.479, -10.82], [1.517, 4.18, -10.808], [-3.087, 8.782, -10.753], [-2.965, 3.024, -10.753], [1.513, 5.883, -10.09], [-7.624, 5.899, -10.065], [-4.57, 5.851, -10.016], [-1.506, 5.775, -9.877], [-0.013, 0.099, -9.003], [-6.111, 5.887, -9.0], [0.042, 5.892, -8.944], [-3.06, 5.843, -8.934], [0.0, 2.898, -8.901], [-6.088, 8.689, -8.88], [-3.002, 8.713, -8.838], [-3.044, 2.916, -8.838], [1.508, 2.949, -7.865], [-4.561, 8.736, -7.861], [-1.496, 2.916, -7.847], [-4.546, 2.944, -7.789], [-6.073, 11.561, -7.067], [-6.094, 5.764, -7.058], [0.019, 5.74, -7.024], [-3.044, 5.744, -7.016], [-4.563, 10.349, -6.977], [-1.509, 4.537, -6.967], [1.532, 4.538, -6.944], [-4.573, 4.555, -6.925], [-7.601, 7.161, -6.868], [-4.56, 7.155, -6.86], [-1.513, 1.341, -6.85], [-1.514, 7.145, -6.846], [-3.036, 5.97, -5.022], [0.001, 5.97, -5.022], [-6.082, 5.972, -5.028], [0.003, 0.162, -5.029], [-3.038, 8.578, -4.931], [-3.038, 2.77, -4.931], [-6.076, 8.578, -4.931], [0.0, 2.77, -4.931], [-1.519, 7.369, -4.864], [-1.519, 1.561, -4.864], [-4.557, 7.369, -4.864], [-7.596, 7.369, -4.864], [-3.038, 4.38, -4.054], [0.0, 4.38, -4.054], [-6.076, 4.38, -4.054], [-6.076, 10.188, -4.054], [-1.519, 4.423, -3.02], [1.519, 4.423, -3.02], [-4.557, 4.423, -3.02], [-4.557, 10.231, -3.02], [-1.519, 7.234, -2.931], [-1.519, 1.426, -2.931], [-4.557, 7.234, -2.931], [-7.596, 7.234, -2.931], [0.0, 7.276, -1.897], [0.0, 1.469, -1.897], [-3.038, 7.276, -1.897], [-6.076, 7.276, -1.897], [-1.519, 4.288, -1.087], [1.519, 4.288, -1.087], [-4.557, 4.288, -1.087], [-4.557, 10.096, -1.087], [0.0, 3.079, -1.02], [-6.076, 8.886, -1.02], [-3.038, 3.079, -1.02], [-3.038, 8.886, -1.02], [0.0, 5.69, -0.913], [-6.076, 11.498, -0.913], [-3.038, 5.69, -0.913], [-6.076, 5.69, -0.913], [-1.519, 4.504, 0.913], [1.519, 4.504, 0.913], [-4.557, 4.504, 0.913], [-4.557, 10.312, 0.913], [-1.519, 7.116, 1.02], [-1.519, 1.308, 1.02], [-4.557, 7.116, 1.02], [-7.596, 7.116, 1.02], [0.0, 5.907, 1.087], [0.0, 0.099, 1.087], [-3.038, 5.907, 1.087], [-6.076, 5.907, 1.087], [-1.519, 2.918, 1.897], [1.519, 2.918, 1.897], [-4.557, 2.918, 1.897], [-4.557, 8.726, 1.897], [0.0, 2.961, 2.931], [-6.076, 8.769, 2.931], [-3.038, 2.961, 2.931], [-3.038, 8.769, 2.931], [0.0, 5.772, 3.02], [-6.076, 11.58, 3.02], [-3.038, 5.772, 3.02], [-6.076, 5.772, 3.02], [1.519, 5.814, 4.054], [-7.596, 5.814, 4.054], [-1.519, 5.814, 4.054], [-4.557, 5.814, 4.054], [0.0, 2.826, 4.864], [-6.076, 8.634, 4.864], [-3.038, 2.826, 4.864], [-3.038, 8.634, 4.864], [-7.596, 7.424, 4.931], [-4.557, 7.424, 4.931], [-1.519, 1.616, 4.931], [-1.519, 7.424, 4.931], [1.508, 4.245, 5.065], [-4.568, 10.034, 5.044], [-1.514, 4.224, 5.059], [-4.541, 4.226, 5.04], [-3.017, 8.852, 6.834], [-6.113, 8.866, 6.872], [0.013, 3.054, 6.893], [-3.039, 3.009, 6.915], [-3.02, 5.619, 6.957], [-6.098, 5.651, 6.964], [0.001, 5.69, 7.005], [-6.053, 11.49, 7.013], [-4.567, 4.45, 7.015], [-1.489, 4.44, 7.043], [-4.561, 10.244, 7.032], [1.531, 4.472, 7.069], [-3.16, 7.255, 7.758], [-6.062, 7.26, 7.863], [0.026, 1.484, 7.874], [-0.048, 7.264, 7.923], [-4.57, 7.29, 8.841], [-1.51, 1.482, 8.931], [-4.542, 4.201, 8.925], [-4.534, 10.05, 8.955], [-1.426, 4.367, 8.976], [-1.673, 7.219, 8.961], [-7.587, 7.333, 8.984], [1.535, 4.443, 9.031], [-3.016, 4.383, 9.887], [-6.056, 4.142, 9.991], [-6.017, 10.27, 10.06], [0.016, 4.509, 10.185], [-1.993, 7.033, 10.625], [-1.274, 1.516, 10.804], [-5.997, 5.835, 10.795], [-7.041, 7.513, 10.83], [-2.753, 2.899, 10.937], [-3.057, 5.836, 11.007], [-0.566, 6.288, 11.042], [-2.637, 8.473, 11.087], [-5.602, 10.557, 12.344], [0.422, 3.642, 12.38], [-5.637, 5.911, 12.464], [-2.685, 2.626, 12.615], [-0.456, 1.396, 13.196], [-6.566, 8.335, 13.236], [-0.369, 6.083, 13.32], [-3.508, 9.544, 13.348], [-3.512, 4.928, 13.366], [-4.311, 7.261, 14.108], [-1.411, 8.381, 14.172], [1.703, 4.931, 14.138], [-1.294, 3.834, 14.167], [-7.418, 6.057, 14.177], [-2.18, 6.112, 15.114], [0.839, 2.579, 15.144], [-5.253, 9.55, 15.161], [0.855, 7.228, 15.172], [-5.243, 4.92, 15.185], [-0.028, 4.91, 16.163], [-0.03, 0.275, 16.143], [-3.074, 8.405, 16.18], [-3.069, 3.756, 16.145], [-6.104, 7.253, 16.139], [-0.905, 7.255, 17.131], [-0.899, 2.615, 17.134], [-6.98, 4.942, 17.149], [-3.939, 6.098, 17.137], [-6.978, 9.584, 17.131], [-4.805, 3.747, 18.1], [-1.763, 4.905, 18.098], [-7.84, 7.234, 18.101], [-4.823, 8.389, 18.116], [1.275, 6.061, 18.102], [0.401, 3.762, 19.084], [-5.675, 10.734, 19.075], [-2.637, 7.24, 19.078], [-2.643, 2.604, 19.067], [-5.67, 6.085, 19.102], [-0.464, 6.096, 20.05], [-0.473, 1.452, 20.078], [-3.509, 9.584, 20.103], [-3.509, 4.923, 20.081], [-6.543, 8.425, 20.092], [-1.351, 8.386, 21.05], [-1.36, 3.722, 21.068], [-7.405, 6.08, 21.06], [-4.361, 7.264, 21.082], [1.704, 4.896, 21.05], [0.818, 2.598, 22.0], [-5.242, 9.582, 22.0], [-2.213, 6.077, 21.996], [0.802, 7.243, 21.978], [-5.235, 4.941, 22.043]]}}], "notes_on_the_results": {"notes": ["in cell 2 one or more of the contact's atoms have at least four O neighbours, as in their oxide, which the mixed layer's thickness can miss; the barrier is that of this reacted interface", "in cell 1 the two interfaces together hold much more O than the semiconductor's formula gives, as the search could add and remove atoms; a real contact with less O to draw on could have another barrier", "at electron barriers under 0.31 eV the Fermi level is inside r²SCAN's own conduction band, whose electrons may hold the barrier up", "the search could add or remove atoms at the chemical potentials given, as if from a reservoir, and the interface energy includes what that gained; had the two crystals been their only source, with pure elements left over, the same cells would give 2.27 J/m², or less if those elements reacted in turn", "the valence edge is the highest level on the k-mesh, without spin–orbit coupling, so the gap and the hole barrier may be a little over this method's converged values"]}, "run_times": ["structure search with the learned potential PET-MAD, 5 runs (242 to 257 atoms): 861 to 1,445 s each on 16 vCPUs (AMD EPYC, Intel Xeon).", "r²SCAN relaxation, 2 runs (242 to 250 atoms): 494 to 1,040 s each on 16 vCPUs (AMD EPYC, Intel Xeon).", "r²SCAN single point (250 atoms): 416 s on 60 vCPUs (AMD EPYC).", "r²SCAN single point (242 atoms): 180 s on 60 vCPUs (AMD EPYC)."]}